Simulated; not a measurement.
{"formula": "C4H10N4O2", "space_group": "P2_1/c", "property": "effective masses", "method": {"name": "r²SCAN+rVV10 without spin–orbit coupling or phonons, as the bare bands' conductivity masses, averaged over each edge's carriers at 300 K", "program": "The DFT code and BoltzTraP2 26.3.1"}, "notes": ["A carrier's mass is the harmonic mean over directions.", "The distance to the next band is the least at one k-point, among the states within 0.1 eV of the edge.", "Coordinates of k are in the reciprocal axes of the conventional cell.", "The remaining notes are on the crystal's structure and ground state.", "In a crystal of molecules, the gap in r²SCAN+rVV10 was typically 35 to 45% narrower than by G₀W₀ in our tests."], "caution": "The crystal's structure or ground state is in some doubt; see the notes after the results.", "structure": {"cell": {"a": 4.763, "b": 5.114, "c": 13.035, "beta": 102.75}, "sites": [["C", "4e", 0.0014, 0.0476, 0.0552], ["C", "4e", 0.1893, 0.1074, 0.8908], ["H", "4e", 0.0664, 0.7527, 0.4462], ["H", "4e", 0.1152, 0.6397, 0.2663], ["H", "4e", 0.2206, 0.0388, 0.1036], ["H", "4e", 0.3614, 0.1008, 0.7609], ["H", "4e", 0.3983, 0.055, 0.5661], ["O", "4e", 0.5029, 0.071, 0.3797], ["N", "4e", 0.1919, 0.0407, 0.7898], ["N", "4e", 0.3306, 0.1991, 0.4402]], "relaxed_in": "r²SCAN+rVV10", "starting_structure": "a measured one from the Crystallography Open Database"}, "values": {"electron_mass_mₑ": 3.5, "electron_masses_by_direction_mₑ": {"along b": 1.8, "at 5° from a": 4.2, "at 5° from the normal to the ab plane": 18}, "electron_density_of_states_mass_mₑ": 5.5, "effective_density_of_conduction_states_at_300_K_per_cm3": 3.3e+20, "conduction_bottom_at": "zone-boundary point k = (0, 0.5, 0.5)", "distance_to_the_next_conduction_band_eV": 0.0, "hole_mass_mₑ": 6.7, "hole_masses_by_direction_mₑ": {"along b": 3.6, "at 3° from the normal to the ab plane": 8.2, "at 3° from a": 22}, "hole_density_of_states_mass_mₑ": 9.0, "effective_density_of_valence_states_at_300_K_per_cm3": 6.8e+20, "valence_top_at": "near k = (0.17, 0, −0.09)", "distance_to_the_next_valence_band_eV": 0.0}, "ground_state": {"method": "r²SCAN+rVV10", "program": "dft", "energy_above_hull_meV_per_atom": 267, "magnetic_order": "none"}, "notes_on_the_results": {"notes": ["Two bands meet at the conduction bottom, to within 5 meV.", "The remaining notes are on the crystal's structure and ground state.", "Its volume ends 5% smaller than in the measured structure from which it began. The calculation leaves out thermal and zero-point expansion.", "Another structure of this formula, a measured one (COD 4503129) in space group P-1, made of separate CH₄ON₂ and C₃H₆ON₂ groups, lies 200 meV per atom below the crystal."], "on_the_method": {"known_error": "We have no test on crystals of molecules or on bands as narrow as its electrons' and holes', whose masses depend strongly on the functional, and whose real carriers often hop as small polarons."}}, "run_times": {"this_property": ["r²SCAN+rVV10 single point with band energies, 6 runs (40 atoms, 40 k-points): from 5 s (bands at 1 k-point) to 23 s (bands at 320 k-points) on 16 vCPUs (Intel Xeon), summing to 93 s.", "BoltzTraP2, band interpolation and Boltzmann transport (40 atoms, 8 bands, 553 irreducible k-points): 7 s on 4 vCPUs (AMD EPYC).", "Together these used 25 vCPU-minutes."]}}